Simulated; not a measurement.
{"formula": "MgZn2S3", "space_group": "Imm2", "property": "point defect", "of": {"defect": "Fe on Mg's site"}, "method": {"name": "r²SCAN supercell at one k-point, searched from several starting structures in PBEsol, corrected for its size, and set against HSE06's band edges", "program": "VASP 6.6.1, with our DFT code for the band edges and the permittivity, and pydefect 0.10.1 for the correction", "known_error": "Twenty-nine levels of Ti to Cu, nearly all in tetrahedral semiconductors, were 0.2 eV from measured ones on average, but both in gaps of over 3.5 eV were 0.8 too high; formation energies were 0.5 eV off for Schottky and Frenkel pairs, nearly all in halides, and a like calculation of neutral oxygen vacancies was 0.8 eV off."}, "notes": ["Charges from +4 to −2 were calculated, in a supercell of 48 atoms whose images lie 9.5 Å apart. There, at one mean-value k-point, away from Γ, VASP relaxed 34 defect structures with PBEsol, and then, with r²SCAN, the best at each charge that the defect held. A relaxation stops, often at its first step in the second functional, once it is predicted to gain under 4 meV more in the first or 8 meV in the second, and that gain is counted. One that runs out of steps may have up to 50 meV left. The size correction (after Kumagai and Oba) uses a static permittivity of 7.7 to 7.9 by axis.", "Where Fe has a partly filled d or f shell, its levels are less sure, since r²SCAN misplaces such a shell.", "An electron that might trap itself beside it wasn't sought. Only the nearest neighbours are listed, so longer bonds may be left out. HSE06 often makes so wide a gap too narrow, by a few tenths of an eV or, in the widest, by over 2 eV, so levels may lie further from one edge or both than is given, and one just inside the true gap may be missed. The edges' error also passes into the formation energies of charged states, and of those with a shallow or localised carrier.", "The remaining notes are on the crystal's structure and ground state.", "The gap in r²SCAN is typically 20 to 30% too narrow, by our tests."], "caution": "Some of these results are doubtful; see the notes after them.", "structure": {"cell": {"a": 3.869, "b": 11.63, "c": 5.489}, "sites": [["Mg", "2a", 0, 0, 0], ["Zn", "4d", 0, 0.3315, 0.001], ["S", "2b", 0, 0.5, 0.2335], ["S", "4d", 0, 0.1716, 0.2585]], "relaxed_in": "r²SCAN", "starting_structure": "a calculated one from the Alexandria database"}, "values": {"host_band_gap_eV": 3.69, "stable_charges": [1, 0, -1], "transition_levels": [{"charges": "+1/0", "above_valence_band_eV": 1.29, "below_conduction_band_eV": 2.4}, {"charges": "0/-1", "above_valence_band_eV": 3.23, "below_conduction_band_eV": 0.46}], "formation_energy_with_fermi_level_at_valence_band_top_eV": {"+1": -1.1, "0": 0.18, "-1": 3.42}, "formation_energy_with_fermi_level_in_mid_gap_eV": 0.18, "growth_for_these_energies": {"favours_the_defect": "most", "chemical_potentials_from_elements_at_0_K_eV": {"Fe": -0.43, "Mg": -2.69}, "in_equilibrium_with": ["the phases into which the crystal would decompose, in its place", "solid MgS from the Materials Project", "solid FeS from the Materials Project"]}, "unpaired_electrons": {"+1": 5, "0": 4, "-1": 3}, "capture_of_a_carrier": {"charge_before": 1, "captures": "electron", "zero_phonon_line_eV": 2.4, "relaxation_energy_eV": 0.31, "mean_phonon_energy_meV": 33, "huang_rhys_factor": 9.5, "classical_barrier_to_nonradiative_capture_eV": 3.47, "emission_peak_if_radiative_eV": 2.09, "emission_width_at_300_K_eV": 0.32}}, "ground_state": {"method": "r²SCAN", "program": "our DFT code", "energy_above_hull_meV_per_atom": 21, "magnetic_order": "none"}, "notes_on_the_results": {"notes": ["Aligned by the mean electrostatic potential, HSE06's valence-band top lies 0.46 eV below r²SCAN's, and its conduction-band bottom 0.14 eV above r²SCAN's, whose gap is 3.09 eV with the supercell's settings. Unless it is said below, a deep level stays put while those edges move, so its depth changes by that edge's shift.", "At a charge of 0, with four unpaired electrons and 94% of the atoms' spin on one Fe, it has 4 S at 2.37 Å, where Mg had 4 S at 2.44 Å. At a charge of −1, with three unpaired electrons and 98% of the atoms' spin on one Fe, it has 4 S at 2.35 Å, where Mg had 4 S at 2.44 Å. At a charge of +1, with five unpaired electrons and 84% of the atoms' spin on one Fe, it has 4 S at 2.32 Å, where Mg had 4 S at 2.44 Å.", "These energies put the crystal 21 meV per atom above its competing phases of other formulas, which is within the functional's error, so it is taken as level with them, which narrows the chemical potentials' range or fixes them.", "At a charge of +1 the defect can capture an electron from the conduction-band bottom, which frees 2.40 eV. The atoms then move, by 1.4 amu^½ Å in mass-weighted distance, and give 0.31 eV to phonons, so the emission peaks at 2.09 eV. Of that relaxation, 0.14 eV is the correction for the cell's size, mostly for the ions' polarisation beyond it. The motion and its forces are only those within the cell. By the forces that set off that motion, the phonons' mean energy is 33 meV, and so the Huang–Rhys factor is 9.5. That makes the band 0.24 eV wide at half its height in the cold, and 0.32 eV at 300 K. The two states' parabolas cross 3.5 eV up, which is the classical barrier to capture without light. Any error in HSE06's gap passes into these energies. Stiff modes rule the phonons' mean energy, so the Huang–Rhys factor is a lower bound. This isn't the light of a transition within Fe's own d or f shells, which wasn't calculated. In our tests in GaN, this method's emission peaks were 0.15 to 0.9 eV too low.", "With the Fermi level at the valence-band top, the formation energy is 0.68 eV at a charge of +3 and 0.05 eV at +2. By these runs those charges are never stable, and in a larger cell the defect may not keep them.", "With the Fermi level less than 1.10 eV above the valence-band top, or less than 0.27 eV below the conduction-band bottom, its energy is below zero, so it would form until it had pushed the Fermi level back.", "Another form of this crystal is 4 meV per atom lower, so this one may be unstable to a distortion that this supercell can't hold."]}, "run_times": {"this_property": ["Our DFT code, r²SCAN single point (6 atoms, 72 k-points): 8 s on 4 vCPUs (AMD EPYC).", "Our DFT code, HSE06 single point (6 atoms, 48 k-points): 18 s on 16 vCPUs (AMD EPYC).", "Our DFT code, r²SCAN single point with band energies (6 atoms, 144 k-points, bands at 4 k-points): 8 s on 4 vCPUs (AMD EPYC).", "Our DFT code, r²SCAN DFPT Γ-point phonons, permittivity and Born charges with their ground state (6 atoms, 72 k-points, further k-points of its own for the field's response): 30 s on 4 vCPUs (AMD EPYC).", "pydefect, finite-size charge corrections, 40 runs: 2 to 3 s each on 4 vCPUs, summing to 1.7 min.", "Its runs, timed or not, include those on the perfect crystal, and any on an element, but not those behind its hull of competing phases."]}}